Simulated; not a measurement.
{"series": "N on Si in 4H-SiC", "what_changes": "the dopant's concentration, and with it the shape of its ordered array", "about": "These values are gathered from the members' own records, and the series may have further members that aren't given here. A pair of members is compared in the methods that have both. The methods disagree on it if two put it in opposite orders, each by more than any stated margin, and it's otherwise too close to tell if one is within that margin. Signs are counted likewise. A percentage is null where the mean size is within the margin. Agreement between methods doesn't show that they're right.", "quantities": [{"quantity": "free electrons for each dopant, with holes negative", "methods_and_checks": ["Plane-wave PAW calculations in VASP 6.6.1 (our patched build) of ordered supercells with the undoped lattice, on r²SCAN's structures (with rVV10 in a layered host), with no spin–orbit coupling. Our own script unfolds their bands onto the host's."], "members": [{"member": "0.781% of the Si sites (3.8×10²⁰ cm⁻³)", "note": "It takes the site Si 2a, beside 4 C (quasi-cubic). It lowers its site's symmetry to the point group m. Another site or form lies close, and the other methods might prefer it. In r²SCAN, TASK and LAK it has a moment. In r²SCAN, TASK and LAK a band edge isn't well defined.", "r²SCAN": 0.0, "TASK": 0.0, "LAK": 0.0}, {"member": "1.56% of the Si sites (7.6×10²⁰ cm⁻³)", "note": "It takes the site Si 2a, beside 4 C (quasi-cubic). It lowers its site's symmetry to the point group m. Another site or form lies close, and the other methods might prefer it. In HSE06, r²SCAN, TASK and LAK it has a moment. In HSE06, r²SCAN, TASK and LAK a band edge isn't well defined.", "HSE06": 0.0, "r²SCAN": 0.0, "TASK": 0.0, "LAK": 0.0}, {"member": "2.08% of the Si sites (1.0×10²¹ cm⁻³)", "note": "It takes the site Si 2b, beside 4 C (hexagonal). Another site or form lies close, and the other methods might prefer it. In HSE06, r²SCAN, TASK and LAK it has a moment. In HSE06, r²SCAN, TASK and LAK other states lie between the host's edges, so the cell's own gap is narrower.", "HSE06": 0.0, "r²SCAN": 0.0, "TASK": 0.0, "LAK": 0.0}, {"member": "2.78% of the Si sites (1.3×10²¹ cm⁻³)", "note": "It takes the site Si 2a, beside 4 C (quasi-cubic). It lowers its site's symmetry to the point group m. Another site or form lies close, and the other methods might prefer it. In HSE06, r²SCAN, TASK and LAK it has a moment. In HSE06, r²SCAN, TASK and LAK a band edge isn't well defined.", "HSE06": 0.0, "r²SCAN": 0.0, "TASK": 0.0, "LAK": 0.0}, {"member": "6.25% of the Si sites (3.0×10²¹ cm⁻³)", "note": "It takes the site Si 2a, beside 4 C (quasi-cubic). It lowers its site's symmetry to the point group m. Another site or form lies close, and the other methods might prefer it. In HSE06, r²SCAN, TASK and LAK it has a moment. In HSE06, r²SCAN, TASK and LAK a band edge isn't well defined.", "HSE06": 0.0, "r²SCAN": 0.0, "TASK": 0.0, "LAK": 0.0}], "agreement": {"margin": 0.15, "all methods": {"on_each_member's_sign": {"agree": 0, "disagree": 0, "too_close_to_tell": 5}, "on_each_pair's_order": {"agree": 0, "disagree": 0, "too_close_to_tell": 10}}, "TASK against r²SCAN": {"on_each_member's_sign": {"agree": 0, "disagree": 0, "too_close_to_tell": 5}, "on_each_pair's_order": {"agree": 0, "disagree": 0, "too_close_to_tell": 10}, "mean_difference": 0.0, "mean_absolute_difference_as_percent_of_the_mean_size": null, "mean_absolute_difference_in_changes_between_members_as_percent_of_their_mean_size": null}, "LAK against r²SCAN": {"on_each_member's_sign": {"agree": 0, "disagree": 0, "too_close_to_tell": 5}, "on_each_pair's_order": {"agree": 0, "disagree": 0, "too_close_to_tell": 10}, "mean_difference": 0.0, "mean_absolute_difference_as_percent_of_the_mean_size": null, "mean_absolute_difference_in_changes_between_members_as_percent_of_their_mean_size": null}, "HSE06 against r²SCAN": {"on_each_member's_sign": {"agree": 0, "disagree": 0, "too_close_to_tell": 4}, "on_each_pair's_order": {"agree": 0, "disagree": 0, "too_close_to_tell": 6}, "mean_difference": 0.0, "mean_absolute_difference_as_percent_of_the_mean_size": null, "mean_absolute_difference_in_changes_between_members_as_percent_of_their_mean_size": null}}}, {"quantity": "the gap between the cell's own filled and empty bands, at the undoped lattice, in eV", "methods_and_checks": ["Plane-wave PAW calculations in VASP 6.6.1 (our patched build) of ordered supercells with the undoped lattice, on r²SCAN's structures (with rVV10 in a layered host), with no spin–orbit coupling. Our own script unfolds their bands onto the host's. It's over the k-points that were run, and counts the dopant's own bands. It's negative where they overlap, and isn't given where the carriers are clearly free or a band is partly filled."], "members": [{"member": "0.781% of the Si sites (3.8×10²⁰ cm⁻³)", "note": "It takes the site Si 2a, beside 4 C (quasi-cubic). It lowers its site's symmetry to the point group m. Another site or form lies close, and the other methods might prefer it. In r²SCAN, TASK and LAK it has a moment. In r²SCAN, TASK and LAK a band edge isn't well defined.", "r²SCAN": 0.878, "TASK": 0.902, "LAK": 1.035}, {"member": "1.56% of the Si sites (7.6×10²⁰ cm⁻³)", "note": "It takes the site Si 2a, beside 4 C (quasi-cubic). It lowers its site's symmetry to the point group m. Another site or form lies close, and the other methods might prefer it. In HSE06, r²SCAN, TASK and LAK it has a moment. In HSE06, r²SCAN, TASK and LAK a band edge isn't well defined.", "HSE06": 1.436, "r²SCAN": 0.822, "TASK": 0.854, "LAK": 0.988}, {"member": "2.08% of the Si sites (1.0×10²¹ cm⁻³)", "note": "It takes the site Si 2b, beside 4 C (hexagonal). Another site or form lies close, and the other methods might prefer it. In HSE06, r²SCAN, TASK and LAK it has a moment. In HSE06, r²SCAN, TASK and LAK other states lie between the host's edges, so the cell's own gap is narrower.", "HSE06": 1.879, "r²SCAN": 1.169, "TASK": 1.166, "LAK": 1.286}, {"member": "2.78% of the Si sites (1.3×10²¹ cm⁻³)", "note": "It takes the site Si 2a, beside 4 C (quasi-cubic). It lowers its site's symmetry to the point group m. Another site or form lies close, and the other methods might prefer it. In HSE06, r²SCAN, TASK and LAK it has a moment. In HSE06, r²SCAN, TASK and LAK a band edge isn't well defined.", "HSE06": 1.141, "r²SCAN": 0.507, "TASK": 0.501, "LAK": 0.648}, {"member": "6.25% of the Si sites (3.0×10²¹ cm⁻³)", "note": "It takes the site Si 2a, beside 4 C (quasi-cubic). It lowers its site's symmetry to the point group m. Another site or form lies close, and the other methods might prefer it. In HSE06, r²SCAN, TASK and LAK it has a moment. In HSE06, r²SCAN, TASK and LAK a band edge isn't well defined.", "HSE06": 0.745, "r²SCAN": 0.29, "TASK": 0.321, "LAK": 0.26}], "agreement": {"margin": 0.01, "all methods": {"on_each_member's_sign": {"agree": 5, "disagree": 0}, "on_each_pair's_order": {"agree": 10, "disagree": 0}}, "TASK against r²SCAN": {"on_each_member's_sign": {"agree": 5, "disagree": 0}, "on_each_pair's_order": {"agree": 10, "disagree": 0}, "mean_difference": 0.0156, "mean_absolute_difference_as_percent_of_the_mean_size": 2.6, "mean_absolute_difference_in_changes_between_members_as_percent_of_their_mean_size": 5.2}, "LAK against r²SCAN": {"on_each_member's_sign": {"agree": 5, "disagree": 0}, "on_each_pair's_order": {"agree": 10, "disagree": 0}, "mean_difference": 0.11, "mean_absolute_difference_as_percent_of_the_mean_size": 16.7, "mean_absolute_difference_in_changes_between_members_as_percent_of_their_mean_size": 20.3}, "HSE06 against r²SCAN": {"on_each_member's_sign": {"agree": 4, "disagree": 0}, "on_each_pair's_order": {"agree": 6, "disagree": 0}, "mean_difference": 0.603, "mean_absolute_difference_as_percent_of_the_mean_size": 86.5, "mean_absolute_difference_in_changes_between_members_as_percent_of_their_mean_size": 26.6}}}, {"quantity": "the lattice's mean linear strain over the dopants' density, in Å³", "methods_and_checks": ["r²SCAN in VASP 6.6.1 (our patched build): the stress of an ordered supercell, relaxed at the undoped lattice, over the host's stiffness. Against measured lattices, for 17 dopants in Si, Ge, diamond, GaAs, GaSb and two oxides, the median error in the strain over the dopants' density was 0.25 Å³, or 9%, with every sign right, which passed our check. In those oxides, Nb's in SrTiO₃ was 1% too large, and Sn's in In₂O₃ 37% too small. It has no layered host."], "members": [{"member": "0.781% of the Si sites (3.8×10²⁰ cm⁻³)", "note": "It takes the site Si 2a, beside 4 C (quasi-cubic). It lowers its site's symmetry to the point group m. Another site or form lies close, and the other methods might prefer it. In r²SCAN, TASK and LAK it has a moment. In r²SCAN, TASK and LAK a band edge isn't well defined.", "r²SCAN": -1.81}, {"member": "1.56% of the Si sites (7.6×10²⁰ cm⁻³)", "note": "It takes the site Si 2a, beside 4 C (quasi-cubic). It lowers its site's symmetry to the point group m. Another site or form lies close, and the other methods might prefer it. In HSE06, r²SCAN, TASK and LAK it has a moment. In HSE06, r²SCAN, TASK and LAK a band edge isn't well defined.", "r²SCAN": -1.81}, {"member": "2.08% of the Si sites (1.0×10²¹ cm⁻³)", "note": "It takes the site Si 2b, beside 4 C (hexagonal). Another site or form lies close, and the other methods might prefer it. In HSE06, r²SCAN, TASK and LAK it has a moment. In HSE06, r²SCAN, TASK and LAK other states lie between the host's edges, so the cell's own gap is narrower.", "r²SCAN": -1.76}, {"member": "2.78% of the Si sites (1.3×10²¹ cm⁻³)", "note": "It takes the site Si 2a, beside 4 C (quasi-cubic). It lowers its site's symmetry to the point group m. Another site or form lies close, and the other methods might prefer it. In HSE06, r²SCAN, TASK and LAK it has a moment. In HSE06, r²SCAN, TASK and LAK a band edge isn't well defined.", "r²SCAN": -1.79}, {"member": "6.25% of the Si sites (3.0×10²¹ cm⁻³)", "note": "It takes the site Si 2a, beside 4 C (quasi-cubic). It lowers its site's symmetry to the point group m. Another site or form lies close, and the other methods might prefer it. In HSE06, r²SCAN, TASK and LAK it has a moment. In HSE06, r²SCAN, TASK and LAK a band edge isn't well defined.", "r²SCAN": -1.72}]}]}